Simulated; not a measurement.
{"material": "amorphous SiO₂/largely crystalline HfO₂ with an oxide layer of Ho, at 3.6×10¹⁴ cations/cm²", "family": "thinner and thicker dipole layers between amorphous silica and largely crystalline hafnia", "design": {"dopant": "Ho", "codopant": null, "share": 50, "cations": 4}, "added_cations_1e14_per_cm2": {"Ho": 3.63}, "method": "Learned potentials made this structure. NEP89 quenched the two films, and PET-MAD relaxed them, and then, with every mass set to 25 u, melted the middle of the stack at 5000 K, held it at 3200 K for 4.5 ps, cooled it to 1400 K in 9 ps and then to 100 K, and relaxed it. r²SCAN in our DFT code at 500 eV (PAW, Γ point, dipole correction) then relaxed it for up to 12 steps, towards 0.12 eV/Å. Atoms tagged 0 stayed where the potentials put them, and those tagged 2 moved as one body. The undoped stacks' and crystalline oxides' values were calculated beforehand in our DFT code, with the same PAW files. A threshold shift is the vacuum step of a blank, which is the same stack with a layer of HfO₂, less this stack's. The learned potential is poor for open 4f shells, so it melted Y in place of Ho, and only the DFT relaxation tells the two apart. There Ho is trivalent, with its 4f electrons held in the core, so their levels are left out of the gap. The blank's layer has as many cations as this one. What HSE06 adds to the blank is taken from a blank with eight. No cell was tested for whether bonds still join the silica to the hafnia.", "check_against_measurements": "At this dose the method failed its check. With La, Al and Y, mean shifts from the blank were 0.165 V off, where predicting no shift gives 0.166, though the three came out in the measured order. From the stack with no layer, which wasn't the check's zero, they were 0.05 V off. The measured values were interpolated or scaled from other doses, and the other elements and quantities are unchecked at this one. No measured shift was compared for Ho.", "limits": "There is no silicon channel, gate metal or fixed charge, and the layer was put at the interface by hand. The potentials have no explicit long-range electrostatics. PET-MAD's energies favour large dipoles more than r²SCAN's do, so it probably exaggerates differences between layers. The slab's free faces can set its gap. The melt's height is fixed by an assumed volume for each oxide, which the added thickness mostly repeats.", "note": "This is one small glass. Its step scatters from glass to glass by 0.6 to 1.2 V, depending on the layer, so only the mean of many is a prediction. A state's shares are as our DFT code divides it among the atoms, and another division would give other shares.", "caution": "Some of these results are doubtful; see the notes after them.", "zero_of_the_shifts": "The blank only adds HfO₂ to HfO₂, which should shift nothing, yet its vacuum step lies 0.21 ± 0.05 V from that of the stack with no layer, for an unknown cause. So the zero of these shifts is unsure by about that much, and those from the blank were mostly more negative than the measured ones. This layer's mean shift is negative from the blank and positive from the stack with no layer, so the calculation doesn't show which way it moves a threshold.", "threshold_shift_of_all_cells_V": {"mean": -0.063, "standard_error": 0.062, "cells": 128, "mean_from_the_stack_with_no_layer": 0.15}, "r2SCAN": {"vacuum_step_hafnia_less_silica_eV": -1.572, "slab_gap_eV": 3.758, "highest_filled_state_shares": {"Si": 0.04, "O": 0.94, "Hf": 0.0, "Ho": 0.01}, "lowest_empty_state_shares": {"Si": 0.0, "O": 0.43, "Hf": 0.57, "Ho": 0.0}, "threshold_shift_V": -0.597, "largest_force_left_eV_per_angstrom": 0.109, "dopants": {"Ho": {"effective_coordination_number": 5.14, "oxygen_bond_angstrom": 2.251, "share_of_its_oxygens_on_Si": 0.82, "share_of_its_oxygens_on_Hf": 0.47}}, "Si_O_Si_bridges": 39, "oxygens_on_one_Si": 18, "O_O_bonds": 0}, "structure_from_the_learned_potentials": {"cell_angstrom": [10.5, 10.5, 28.0], "elements": "Si Si O O Si O Si O Si Si O O O O O O Si O O Si O O Si O O O O O Si O O O O Si O O Si Si O O Si O Si Si O O Si Si O O O O O O Si O O O O O O O Si O O Si O Si Si O O Si O O O O O O Hf O Hf O O O Hf O O O O O O O Hf O O Hf O O O Hf O Hf Hf Hf Hf O Hf O Hf Hf O Hf O O O O O Hf O O Hf Hf O O Hf Hf O O O O O O O O O Hf Hf O O O Hf O Hf Hf O Ho Ho O O Ho Ho O O O", "tags": "0101000011100001110111100100111111100110000111000101011000111001111011102221111221112111112212221111212212212112212121122121211112111222112111121111111111", "positions_angstrom": [[4.026, 0.804, 6.073], [10.16, 1.445, 15.306], [7.85, 9.579, 5.226], [6.49, 7.804, 9.643], [6.425, 9.243, 5.984], [7.815, 1.216, 8.44], [9.622, 6.257, 5.902], [5.628, 2.714, 8.72], [3.184, 5.85, 9.854], [0.871, 0.635, 11.245], [8.836, 8.61, 13.679], [0.784, 2.546, 5.382], [5.471, 4.987, 5.433], [0.204, 5.222, 5.201], [9.85, 6.064, 7.52], [4.35, 6.601, 8.961], [6.865, 2.009, 9.451], [1.617, 0.116, 9.825], [6.724, 6.075, 7.494], [5.976, 6.394, 8.967], [10.165, 4.34, 9.553], [7.269, 3.976, 14.374], [9.539, 3.323, 10.672], [9.876, 7.841, 5.555], [8.093, 5.905, 5.392], [3.651, 4.267, 10.015], [2.8, 4.302, 5.321], [1.184, 4.244, 7.394], [8.844, 7.217, 12.851], [6.173, 0.918, 10.422], [1.697, 6.055, 9.127], [2.793, 2.204, 8.768], [0.807, 0.531, 14.566], [4.02, 3.284, 8.778], [6.404, 5.3, 10.06], [3.598, 0.368, 7.606], [8.024, 10.09, 8.35], [5.674, 4.398, 14.682], [3.093, 6.389, 11.344], [4.524, 2.376, 5.916], [1.084, 0.961, 5.685], [5.212, 10.276, 5.6], [9.383, 9.387, 5.796], [7.525, 8.479, 10.644], [9.115, 2.298, 14.459], [9.197, 4.109, 12.067], [1.238, 4.073, 5.782], [2.177, 0.593, 8.395], [4.113, 4.438, 7.574], [2.717, 8.592, 13.034], [6.049, 7.687, 5.586], [1.985, 1.357, 12.279], [2.629, 0.649, 5.204], [8.385, 9.537, 9.802], [6.11, 0.296, 11.891], [6.734, 9.429, 7.586], [9.28, 9.691, 7.402], [1.032, 0.646, 7.272], [7.894, 2.98, 10.3], [10.362, 1.917, 10.824], [6.876, 9.341, 11.88], [10.432, 10.447, 5.103], [4.257, 4.004, 6.016], [10.225, 6.521, 13.251], [9.655, 5.001, 16.493], [2.184, 1.317, 13.872], [0.279, 9.905, 12.048], [0.467, 5.274, 8.414], [3.959, 9.514, 13.411], [8.473, 7.319, 11.284], [3.277, 0.162, 14.409], [6.55, 6.152, 5.899], [5.478, 9.86, 22.085], [7.944, 8.441, 20.742], [2.928, 9.983, 22.198], [6.979, 4.798, 17.912], [9.35, 0.591, 16.392], [0.224, 1.218, 20.238], [2.429, 3.014, 16.724], [10.451, 10.011, 22.241], [9.78, 1.437, 21.888], [7.596, 6.434, 13.582], [0.196, 8.354, 20.194], [5.216, 2.894, 15.09], [9.547, 4.774, 21.755], [1.968, 6.591, 14.751], [8.962, 2.763, 18.607], [0.924, 8.601, 16.276], [7.165, 10.284, 14.946], [0.12, 4.846, 20.068], [3.04, 6.641, 22.126], [7.968, 4.589, 20.571], [4.971, 1.294, 18.119], [0.543, 3.1, 22.035], [8.413, 6.466, 22.216], [6.7, 10.045, 20.515], [2.956, 4.871, 16.739], [6.244, 8.456, 16.596], [5.372, 5.166, 20.041], [2.303, 6.778, 16.697], [5.508, 1.384, 20.279], [4.911, 8.435, 18.035], [4.183, 8.323, 21.636], [1.873, 3.096, 20.509], [7.683, 10.042, 17.04], [2.696, 8.35, 20.222], [1.584, 10.046, 20.592], [6.54, 1.403, 16.839], [4.235, 1.137, 21.889], [10.249, 1.41, 18.235], [1.192, 10.18, 18.414], [9.605, 8.116, 21.793], [0.353, 6.526, 22.097], [6.314, 10.114, 18.564], [2.773, 4.888, 20.281], [1.457, 2.739, 18.52], [5.76, 1.827, 22.897], [5.033, 4.953, 17.844], [9.048, 10.008, 18.572], [8.63, 3.046, 22.597], [6.909, 6.415, 20.698], [8.912, 4.791, 18.305], [8.019, 0.956, 21.167], [0.48, 2.321, 16.397], [4.302, 5.024, 21.79], [7.041, 8.315, 14.726], [3.402, 1.271, 16.727], [3.829, 10.071, 18.376], [1.117, 6.857, 18.327], [3.459, 3.101, 21.959], [4.583, 10.406, 12.228], [5.502, 8.168, 19.988], [8.67, 8.354, 16.436], [5.531, 6.853, 22.072], [2.713, 1.232, 20.367], [1.666, 6.55, 20.528], [6.956, 1.874, 14.812], [4.033, 6.664, 18.143], [5.991, 4.379, 22.577], [4.27, 3.146, 18.19], [2.383, 10.006, 16.836], [3.504, 8.43, 16.453], [9.981, 8.171, 18.04], [6.82, 2.894, 21.657], [2.292, 2.716, 14.618], [6.969, 4.577, 11.886], [3.59, 6.53, 13.331], [8.749, 6.777, 18.877], [5.151, 4.901, 13.223], [0.678, 8.545, 13.894], [9.407, 4.67, 14.409], [5.374, 5.505, 15.799], [5.09, 8.433, 13.956], [6.626, 1.454, 12.893]]}, "structure_after_r2SCAN": {"cell_angstrom": [10.5, 10.5, 28.0], "elements": "Si Si O O Si O Si O Si Si O O O O O O Si O O Si O O Si O O O O O Si O O O O Si O O Si Si O O Si O Si Si O O Si Si O O O O O O Si O O O O O O O Si O O Si O Si Si O O Si O O O O O O Hf O Hf O O O Hf O O O O O O O Hf O O Hf O O O Hf O Hf Hf Hf Hf O Hf O Hf Hf O Hf O O O O O Hf O O Hf Hf O O Hf Hf O O O O O O O O O Hf Hf O O O Hf O Hf Hf O Ho Ho O O Ho Ho O O O", "tags": "0101000011100001110111100100111111100110000111000101011000111001111011102221111221112111112212221111212212212112212121122121211112111222112111121111111111", "positions_angstrom": [[4.026, 0.804, 6.073], [10.198, 1.453, 15.197], [7.85, 9.579, 5.226], [6.484, 7.796, 9.634], [6.425, 9.243, 5.984], [7.815, 1.216, 8.44], [9.622, 6.257, 5.902], [5.628, 2.714, 8.72], [3.179, 5.856, 9.839], [0.882, 0.613, 11.216], [8.902, 8.58, 13.603], [0.784, 2.546, 5.382], [5.471, 4.987, 5.433], [0.204, 5.222, 5.201], [9.85, 6.064, 7.52], [4.342, 6.605, 8.944], [6.86, 2.004, 9.438], [1.625, 0.088, 9.811], [6.724, 6.075, 7.494], [5.966, 6.392, 8.951], [10.168, 4.318, 9.531], [7.315, 3.979, 14.303], [9.546, 3.295, 10.641], [9.876, 7.841, 5.555], [8.093, 5.905, 5.392], [3.628, 4.272, 10.002], [2.8, 4.302, 5.321], [1.184, 4.244, 7.394], [8.898, 7.19, 12.777], [6.183, 0.872, 10.364], [1.689, 6.062, 9.124], [2.791, 2.201, 8.771], [0.892, 0.521, 14.542], [4.014, 3.284, 8.776], [6.392, 5.29, 10.03], [3.598, 0.368, 7.606], [8.024, 10.09, 8.35], [5.716, 4.39, 14.583], [3.097, 6.406, 11.324], [4.524, 2.376, 5.916], [1.084, 0.961, 5.685], [5.212, 10.276, 5.6], [9.383, 9.387, 5.796], [7.539, 8.46, 10.615], [9.169, 2.299, 14.326], [9.215, 4.093, 12.026], [1.238, 4.073, 5.782], [2.177, 0.593, 8.395], [4.113, 4.438, 7.574], [2.752, 8.568, 12.996], [6.049, 7.687, 5.586], [2.007, 1.353, 12.216], [2.629, 0.649, 5.204], [8.4, 9.53, 9.794], [6.119, 0.262, 11.832], [6.734, 9.429, 7.586], [9.28, 9.691, 7.402], [1.032, 0.646, 7.272], [7.891, 2.972, 10.29], [10.356, 1.884, 10.795], [6.902, 9.314, 11.862], [10.432, 10.447, 5.103], [4.257, 4.004, 6.016], [10.272, 6.484, 13.173], [9.683, 5.024, 16.386], [2.24, 1.313, 13.799], [0.318, 9.888, 12.046], [0.467, 5.274, 8.414], [3.994, 9.489, 13.344], [8.503, 7.296, 11.218], [3.342, 0.166, 14.331], [6.55, 6.152, 5.899], [5.478, 9.904, 21.959], [7.944, 8.485, 20.616], [2.928, 10.028, 22.072], [6.99, 4.899, 17.8], [9.359, 0.627, 16.282], [0.225, 1.266, 20.113], [2.442, 3.045, 16.618], [10.451, 10.055, 22.115], [9.78, 1.481, 21.762], [7.655, 6.401, 13.507], [0.202, 8.397, 20.079], [5.263, 2.888, 14.992], [9.547, 4.818, 21.629], [2.01, 6.589, 14.658], [8.952, 2.806, 18.484], [0.939, 8.599, 16.156], [7.214, 10.273, 14.842], [0.123, 4.883, 19.944], [3.039, 6.685, 22.0], [7.968, 4.633, 20.445], [4.972, 1.319, 17.988], [0.543, 3.144, 21.909], [8.413, 6.51, 22.09], [6.699, 10.089, 20.389], [2.97, 4.898, 16.641], [6.27, 8.47, 16.509], [5.374, 5.192, 19.921], [2.32, 6.803, 16.597], [5.508, 1.429, 20.153], [4.904, 8.479, 17.91], [4.183, 8.367, 21.51], [1.873, 3.14, 20.383], [7.694, 10.06, 16.944], [2.696, 8.394, 20.096], [1.584, 10.091, 20.466], [6.56, 1.407, 16.722], [4.235, 1.181, 21.763], [10.246, 1.466, 18.116], [1.17, 10.203, 18.28], [9.605, 8.16, 21.667], [0.353, 6.57, 21.971], [6.295, 10.144, 18.444], [2.773, 4.932, 20.155], [1.453, 2.784, 18.401], [5.76, 1.871, 22.771], [5.041, 4.987, 17.732], [9.042, 10.041, 18.467], [8.63, 3.09, 22.471], [6.909, 6.459, 20.572], [8.925, 4.844, 18.19], [8.018, 1.0, 21.041], [0.491, 2.362, 16.282], [4.302, 5.068, 21.664], [7.103, 8.303, 14.649], [3.41, 1.302, 16.611], [3.811, 10.11, 18.256], [1.136, 6.892, 18.224], [3.459, 3.145, 21.833], [4.593, 10.364, 12.141], [5.489, 8.218, 19.87], [8.691, 8.375, 16.329], [5.531, 6.897, 21.946], [2.713, 1.276, 20.241], [1.666, 6.595, 20.402], [7.006, 1.865, 14.713], [4.047, 6.699, 18.022], [5.991, 4.424, 22.451], [4.288, 3.174, 18.074], [2.375, 10.043, 16.704], [3.508, 8.472, 16.343], [10.011, 8.221, 17.927], [6.82, 2.938, 21.531], [2.332, 2.725, 14.525], [7.014, 4.597, 11.833], [3.653, 6.519, 13.28], [8.795, 6.825, 18.769], [5.206, 4.882, 13.117], [0.721, 8.491, 13.818], [9.425, 4.665, 14.306], [5.377, 5.515, 15.671], [5.128, 8.415, 13.889], [6.622, 1.432, 12.821]]}, "notes_on_the_results": {"known_limit": "Where our DFT code holds a lanthanide's 4f shell in the core, it uses pslibrary's PAW files with an added f projector. That projector was set by agreement with VASP, so a repeat in VASP isn't wholly independent. "}, "run_times": ["melt and quench of 2 cells with the learned potential PET-MAD, 64 runs (154 atoms): 1,901 to 5,498 s each on 4 vCPUs (AMD EPYC, Intel Xeon).", "r²SCAN relaxation in our DFT code, 128 runs (154 atoms): 103 to 530 s each on 16 vCPUs (AMD EPYC, Intel Xeon).", "HSE06 single point in our DFT code, 4 runs (154 atoms): 610 to 1,066 s each on 16 vCPUs (AMD EPYC, Intel Xeon)."]}